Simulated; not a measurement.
{"formula": "C26H20CoN10S2", "space_group": "C2/m", "property": "Bader charges", "method": {"name": "r²SCAN+rVV10, with Bader's analysis of the density", "program": "our DFT code", "known_error": "In our tests on over 100 crystals, our DFT code's and VASP's mean charges of an element differed by 0.01 e in the median, and by about 0.3 e at most, in perchlorates, where our DFT code's match a calculation with all the electrons."}, "notes": ["Sites are numbered by element in the order of the structure's list, and are given only where an element's atoms differ by 0.05 e or more.", "A Bader charge is not an oxidation state: in a salt it's usually smaller, and in an alloy it also counts how the atoms share the space.", "Our own script averages the atoms' charges, and gives any maximum of the density on a bond between two like atoms of a non-metal or metalloid to those atoms.", "The remaining notes are on the crystal's structure and ground state.", "Without a U, the gap in r²SCAN+rVV10 of a compound with moments on an open d shell can be several times too narrow.", "r²SCAN+rVV10 can choose the wrong magnetic order, or give one to a crystal that really has none."], "structure": {"cell": {"a": 7.118, "b": 17.105, "c": 10.418, "beta": 107.76}, "sites": [["Co", "2a", 0, 0, 0], ["C", "4h", 0, 0.1614, 0.5], ["C", "4h", 0, 0.3246, 0.5], ["C", "4i", 0.2151, 0, 0.7651], ["C", "8j", 0.074, 0.283, 0.6192], ["C", "8j", 0.0778, 0.2017, 0.6201], ["C", "8j", 0.1109, 0.3052, 0.8611], ["C", "8j", 0.2098, 0.3594, 0.953], ["C", "8j", 0.2347, 0.1116, 0.2334], ["N", "4i", 0.1281, 0, 0.845], ["N", "8j", 0.1476, 0.3241, 0.7423], ["N", "8j", 0.1931, 0.0898, 0.1065], ["H", "4h", 0, 0.098, 0.5], ["H", "4h", 0, 0.3878, 0.5], ["H", "8j", 0.0182, 0.2564, 0.8673], ["H", "8j", 0.1433, 0.1701, 0.7132], ["H", "8j", 0.1812, 0.0845, 0.3089], ["H", "8j", 0.2153, 0.3666, 0.0567], ["S", "4i", 0.3336, 0, 0.6543]], "relaxed_in": "r²SCAN+rVV10", "starting_structure": "a measured one from the Crystallography Open Database"}, "values": {"mean_charges_e": {"Co": 1.41, "C": 0.38, "N": -1.36, "H": 0.1, "S": 0.14}, "charges_of_unlike_sites_e": {"C1": -0.01, "C2": 0.03, "C3": 0.5, "C4": 0.36, "C5": -0.01, "C6": 0.33, "C7": 0.47, "C8": 1.07, "N1": -1.44, "N2": -1.38, "N3": -1.29, "H1": 0.1, "H2": 0.1, "H3": 0.11, "H4": 0.07, "H5": 0.13, "H6": 0.1}, "mean_basin_volumes_Å3": {"Co": 9.2, "C": 10.1, "N": 13.4, "H": 6.3, "S": 33.4}}, "ground_state": {"method": "r²SCAN+rVV10", "program": "our DFT code", "energy_above_hull_meV_per_atom": 224, "magnetic_order": "antiferromagnetic", "kind_of_order_is_decided_in_this_method": false}, "notes_on_the_results": {"notes": ["The remaining notes are on the crystal's structure and ground state.", "Its volume ends 5% smaller than in the measured structure from which it began. The calculation leaves out thermal and zero-point expansion."]}, "run_times": {"this_property": ["Our DFT code, r²SCAN+rVV10 single point with Bader charges (118 atoms, 40 k-points, spin-polarised): 5.2 min on 16 vCPUs (AMD EPYC)."]}}